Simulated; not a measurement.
{"material": "amorphous SiO₂/largely crystalline HfO₂ with an oxide layer of 50% Bi and 50% Zr", "family": "dipole layers between amorphous silica and largely crystalline hafnia", "design": {"dopant": "Bi", "codopant": "Zr", "share": 50}, "added_cations_1e14_per_cm2": {"Bi": 3.63, "Zr": 3.63}, "method": "Learned potentials made this structure. NEP89 quenched the two films, and PET-MAD relaxed them, and then, with every mass set to 25 u, melted the middle of the stack at 5000 K, held it at 3200 K for 4.5 ps, cooled it to 1400 K in 9 ps and then to 100 K, and relaxed it. r²SCAN at 500 eV (PAW, Γ point, dipole correction) then relaxed it for up to 12 steps, towards 0.12 eV/Å. Atoms tagged 0 stayed where the potentials put them, and those tagged 2 moved as one body. The undoped stacks' and crystalline oxides' values were calculated beforehand in the DFT code, with the same PAW files. A threshold shift is the vacuum step of a blank, which is the same stack with a layer of HfO₂, less this stack's.", "check_against_measurements": "This method missed its check: for six elements, differences between mean shifts were 0.32 V off, where 0.25 was allowed and predicting no change gives 0.44. That supports a large change's direction, and not its size. The other quantities are unchecked. No measured shift was compared for Bi. No measured shift was compared for Zr.", "limits": "There is no silicon channel, gate metal or fixed charge, and the layer was put at the interface by hand. The potentials have no explicit long-range electrostatics. PET-MAD's energies favour large dipoles more than r²SCAN's do, so it probably exaggerates differences between layers. The slab's free faces can set its gap. The melt's height is fixed by an assumed volume for each oxide, which the added thickness mostly repeats.", "note": "This is one small glass. Its step scatters from glass to glass by 0.6 to 1.2 V, depending on the layer, so only the mean of many is a prediction. A state's shares are as the DFT code divides it among the atoms, and another division would give other shares.", "zero_of_the_shifts": "The blank only adds HfO₂ to HfO₂, which should shift nothing, yet its vacuum step lies 0.26 ± 0.05 V from that of the stack with no layer, for an unknown cause. So the zero of these shifts is unsure by about that much, and those from the blank were mostly more negative than the measured ones.", "threshold_shift_of_all_cells_V": {"mean": -0.333, "standard_error": 0.068, "cells": 127, "mean_from_the_stack_with_no_layer": -0.069}, "r2SCAN": {"vacuum_step_hafnia_less_silica_eV": -1.659, "slab_gap_eV": 3.501, "highest_filled_state_shares": {"O": 0.86, "Si": 0.01, "Hf": 0.02, "Zr": 0.0, "Bi": 0.1}, "lowest_empty_state_shares": {"O": 0.39, "Si": 0.0, "Hf": 0.52, "Zr": 0.09, "Bi": 0.0}, "threshold_shift_V": 0.014, "largest_force_left_eV_per_angstrom": 0.097, "dopants": {"Bi": {"effective_coordination_number": 3.47, "oxygen_bond_angstrom": 2.159, "share_of_its_oxygens_on_Si": 0.36, "share_of_its_oxygens_on_Hf": 0.5}, "Zr": {"effective_coordination_number": 5.12, "oxygen_bond_angstrom": 2.07, "share_of_its_oxygens_on_Si": 0.27, "share_of_its_oxygens_on_Hf": 0.73}}, "Si_O_Si_bridges": 43, "oxygens_on_one_Si": 10, "O_O_bonds": 0}, "structure_from_the_learned_potentials": {"cell_angstrom": [10.5, 10.5, 29.0], "elements": "O Si Si O O Si Si O O Si O O Si O O O O O Si O O O O O O O O O Si O O Si O O O Si Si O O O Si O O O Si O O Si O O Si Si Si O Si O O O O Si O O Si Si Si O Si Si O O O O O O Hf O Hf Hf O O O O Hf Hf O Hf O O O O O O Hf Hf O O Hf Hf O O Hf O O Hf Hf O O O O Hf Hf O O Hf O O Hf O O O O O Hf O O Hf O Hf O Hf O O O O Hf O O O Hf O O O O Hf O Zr Bi Zr O Zr O Bi O O Bi O Zr Bi O O O O O O O O", "tags": "0111010000010110100011110101010100000000111101111010001110010101110110011122112221212211122212112211221222211112112111221212121112222212112211211111111111111111111111", "positions_angstrom": [[0.079, 10.281, 7.52], [8.564, 1.918, 17.202], [7.551, 5.382, 10.142], [0.969, 3.421, 9.614], [1.404, 2.57, 7.317], [6.84, 3.532, 8.892], [5.028, 10.358, 6.885], [2.867, 2.865, 5.206], [10.083, 4.404, 7.54], [9.795, 4.608, 5.929], [2.537, 8.238, 8.289], [8.283, 3.984, 9.586], [1.362, 2.436, 5.695], [8.736, 8.44, 11.648], [3.555, 2.544, 10.148], [9.0, 10.304, 5.361], [7.543, 5.276, 11.753], [5.268, 10.115, 8.464], [1.043, 3.939, 8.116], [8.203, 4.44, 5.578], [8.748, 9.147, 9.031], [6.538, 8.851, 10.333], [10.145, 2.28, 17.561], [0.896, 9.248, 9.992], [4.459, 1.349, 6.581], [0.015, 10.226, 12.307], [0.972, 0.906, 5.305], [4.005, 8.742, 10.7], [0.024, 10.211, 5.883], [2.165, 4.323, 11.511], [4.045, 9.175, 6.352], [4.954, 2.088, 10.857], [6.815, 3.069, 7.361], [0.403, 8.743, 5.362], [2.076, 5.134, 7.722], [9.358, 0.05, 8.573], [3.682, 5.298, 7.944], [0.218, 3.483, 5.168], [10.279, 6.094, 5.479], [7.656, 1.917, 5.242], [3.905, 8.073, 12.225], [1.52, 1.423, 11.196], [6.212, 5.03, 9.224], [5.04, 2.698, 12.338], [0.621, 7.326, 6.102], [3.641, 5.477, 9.588], [8.458, 0.522, 16.425], [5.179, 9.667, 10.053], [5.069, 0.487, 10.971], [2.228, 7.192, 5.891], [9.783, 8.845, 12.861], [4.264, 2.882, 6.053], [7.805, 0.562, 6.107], [8.265, 0.832, 7.652], [0.523, 0.143, 10.825], [6.141, 2.438, 9.816], [8.137, 6.799, 9.688], [6.435, 10.212, 6.102], [4.238, 3.925, 7.31], [2.531, 5.784, 10.759], [4.31, 6.599, 7.19], [1.283, 6.602, 10.026], [3.308, 7.849, 6.9], [2.071, 2.893, 10.673], [1.141, 7.893, 9.016], [9.871, 0.836, 9.885], [7.058, 3.302, 5.79], [8.034, 8.324, 10.203], [3.048, 6.694, 11.974], [5.545, 3.432, 5.173], [0.199, 7.421, 7.686], [9.092, 5.347, 14.114], [9.293, 7.043, 20.182], [9.201, 4.016, 20.248], [4.152, 3.753, 22.306], [0.27, 3.756, 23.78], [8.407, 8.837, 19.39], [5.141, 9.023, 19.623], [5.567, 5.508, 21.823], [3.038, 5.503, 22.018], [2.712, 0.252, 23.829], [7.851, 3.22, 16.524], [6.815, 2.002, 23.406], [0.506, 5.542, 19.615], [8.289, 5.503, 22.018], [6.816, 9.002, 23.406], [2.21, 5.278, 18.25], [2.347, 7.424, 16.426], [10.222, 9.127, 18.256], [7.961, 7.251, 23.83], [5.521, 3.756, 23.778], [5.565, 2.006, 21.821], [3.124, 7.104, 18.171], [1.567, 9.0, 23.408], [8.825, 9.086, 14.163], [1.095, 3.508, 19.514], [1.566, 5.502, 23.409], [4.153, 7.253, 22.307], [6.186, 8.255, 15.452], [4.662, 2.551, 18.498], [1.566, 2.002, 23.406], [0.27, 0.256, 23.78], [3.55, 10.362, 16.228], [9.404, 3.753, 22.306], [9.402, 7.254, 22.306], [0.27, 7.257, 23.782], [0.316, 2.007, 21.823], [5.802, 0.681, 14.67], [9.659, 0.06, 20.244], [8.99, 5.166, 16.179], [7.496, 5.386, 19.959], [3.039, 9.002, 22.018], [5.198, 3.483, 15.622], [5.503, 9.976, 16.175], [7.962, 0.252, 23.829], [2.927, 9.322, 18.769], [3.304, 0.898, 18.141], [5.496, 0.344, 17.97], [2.711, 7.25, 23.831], [3.038, 2.005, 22.017], [6.792, 7.406, 19.512], [8.288, 9.004, 22.018], [6.464, 7.073, 17.205], [2.712, 3.752, 23.832], [1.475, 7.336, 19.553], [9.402, 0.254, 22.305], [6.942, 10.13, 19.902], [6.125, 1.612, 19.662], [4.861, 5.747, 17.654], [4.151, 0.254, 22.305], [5.52, 0.257, 23.779], [0.317, 5.507, 21.824], [8.288, 2.004, 22.016], [5.52, 7.256, 23.782], [1.076, 9.365, 19.677], [0.317, 9.006, 21.822], [7.838, 2.804, 13.51], [4.387, 0.406, 20.214], [6.817, 5.502, 23.408], [5.567, 9.006, 21.823], [4.165, 7.379, 20.196], [2.432, 2.207, 16.951], [7.962, 3.752, 23.831], [1.261, 3.719, 17.356], [1.508, 0.859, 19.297], [10.225, 2.045, 19.641], [2.365, 0.113, 14.448], [5.757, 3.996, 17.423], [7.528, 5.398, 17.958], [9.545, 9.222, 16.173], [6.425, 3.762, 19.723], [7.134, 7.202, 13.794], [7.876, 8.563, 17.473], [3.121, 8.993, 13.316], [9.139, 4.051, 12.564], [0.768, 9.787, 15.435], [6.012, 2.52, 14.089], [1.157, 6.592, 14.842], [9.823, 7.119, 15.975], [10.075, 5.154, 17.954], [0.441, 4.411, 15.689], [5.347, 7.629, 12.746], [0.358, 7.716, 13.12], [8.029, 1.799, 18.761], [7.055, 5.879, 15.631], [4.938, 8.321, 17.685]]}, "structure_after_r2SCAN": {"cell_angstrom": [10.5, 10.5, 29.0], "elements": "O Si Si O O Si Si O O Si O O Si O O O O O Si O O O O O O O O O Si O O Si O O O Si Si O O O Si O O O Si O O Si O O Si Si Si O Si O O O O Si O O Si Si Si O Si Si O O O O O O Hf O Hf Hf O O O O Hf Hf O Hf O O O O O O Hf Hf O O Hf Hf O O Hf O O Hf Hf O O O O Hf Hf O O Hf O O Hf O O O O O Hf O O Hf O Hf O Hf O O O O Hf O O O Hf O O O O Hf O Zr Bi Zr O Zr O Bi O O Bi O Zr Bi O O O O O O O O", "tags": "0111010000010110100011110101010100000000111101111010001110010101110110011122112221212211122212112211221222211112112111221212121112222212112211211111111111111111111111", "positions_angstrom": [[0.079, 10.281, 7.52], [8.845, 1.689, 16.896], [7.392, 5.395, 10.115], [0.954, 3.433, 9.612], [1.404, 2.57, 7.317], [6.813, 3.478, 8.895], [5.028, 10.358, 6.885], [2.867, 2.865, 5.206], [10.083, 4.404, 7.54], [9.795, 4.608, 5.929], [2.537, 8.238, 8.289], [8.235, 4.067, 9.503], [1.362, 2.436, 5.695], [8.945, 8.305, 11.487], [3.583, 2.672, 10.093], [9.0, 10.304, 5.361], [7.572, 5.173, 11.7], [5.268, 10.115, 8.464], [1.043, 3.939, 8.116], [8.203, 4.44, 5.578], [8.782, 9.103, 8.958], [6.716, 9.273, 10.479], [10.421, 2.063, 17.251], [0.934, 9.278, 9.94], [4.459, 1.349, 6.581], [0.103, 10.209, 12.252], [0.972, 0.906, 5.305], [4.226, 8.553, 10.602], [0.024, 10.211, 5.883], [2.138, 4.338, 11.504], [4.045, 9.175, 6.352], [4.934, 2.081, 10.793], [6.815, 3.069, 7.361], [0.403, 8.743, 5.362], [2.076, 5.134, 7.722], [9.358, 0.05, 8.573], [3.682, 5.298, 7.944], [0.218, 3.483, 5.168], [10.279, 6.094, 5.479], [7.656, 1.917, 5.242], [4.171, 7.889, 12.127], [1.574, 1.436, 11.129], [6.058, 4.899, 9.278], [5.138, 2.658, 12.27], [0.621, 7.326, 6.102], [3.62, 5.499, 9.576], [8.758, 0.294, 16.131], [5.218, 9.705, 10.049], [4.768, 0.488, 10.91], [2.228, 7.192, 5.891], [9.96, 8.757, 12.712], [4.264, 2.882, 6.053], [7.805, 0.562, 6.107], [8.265, 0.832, 7.652], [0.57, 0.16, 10.776], [6.188, 2.298, 9.78], [7.728, 6.891, 9.668], [6.435, 10.212, 6.102], [4.238, 3.925, 7.31], [2.527, 5.792, 10.746], [4.31, 6.599, 7.19], [1.277, 6.622, 10.037], [3.308, 7.849, 6.9], [2.092, 2.925, 10.643], [1.143, 7.899, 9.005], [9.864, 0.834, 9.889], [7.058, 3.302, 5.79], [8.02, 8.395, 10.177], [3.121, 6.642, 11.963], [5.545, 3.432, 5.173], [0.199, 7.421, 7.686], [9.411, 5.105, 13.805], [9.546, 6.773, 19.871], [9.479, 3.767, 19.934], [4.416, 3.494, 21.991], [0.534, 3.496, 23.465], [8.655, 8.596, 19.1], [5.406, 8.766, 19.319], [5.832, 5.248, 21.508], [3.302, 5.243, 21.703], [2.976, -0.008, 23.513], [8.112, 2.973, 16.205], [7.08, 1.743, 23.091], [0.783, 5.27, 19.31], [8.554, 5.244, 21.703], [7.081, 8.742, 23.091], [2.506, 5.0, 17.985], [2.586, 7.129, 16.136], [10.465, 8.834, 17.985], [8.226, 6.992, 23.515], [5.785, 3.496, 23.463], [5.829, 1.746, 21.506], [3.392, 6.836, 17.874], [1.831, 8.741, 23.092], [8.992, 8.92, 13.999], [1.373, 3.24, 19.204], [1.831, 5.242, 23.093], [4.418, 6.994, 21.992], [6.369, 7.961, 15.164], [4.961, 2.277, 18.189], [1.831, 1.743, 23.091], [0.535, -0.004, 23.464], [3.822, 10.123, 15.983], [9.668, 3.494, 21.991], [9.667, 6.995, 21.991], [0.534, 6.998, 23.467], [0.58, 1.747, 21.507], [6.062, 0.442, 14.413], [9.915, -0.2, 19.933], [9.294, 4.924, 15.87], [7.78, 5.147, 19.654], [3.303, 8.742, 21.703], [5.425, 3.226, 15.409], [5.772, 9.703, 15.897], [8.226, -0.008, 23.514], [3.185, 9.061, 18.476], [3.57, 0.641, 17.858], [5.764, 0.047, 17.704], [2.976, 6.99, 23.516], [3.302, 1.745, 21.702], [7.052, 7.169, 19.22], [8.553, 8.744, 21.703], [6.717, 6.817, 16.899], [2.977, 3.493, 23.516], [1.74, 7.071, 19.25], [9.666, -0.006, 21.99], [7.209, 9.898, 19.631], [6.404, 1.349, 19.362], [5.146, 5.49, 17.362], [4.416, -0.006, 21.99], [5.784, -0.002, 23.464], [0.582, 5.248, 21.508], [8.553, 1.745, 21.701], [5.784, 6.997, 23.466], [1.345, 9.086, 19.382], [0.581, 8.747, 21.507], [8.061, 2.563, 13.176], [4.639, 0.156, 19.911], [7.081, 5.242, 23.092], [5.831, 8.747, 21.508], [4.425, 7.122, 19.891], [2.69, 1.932, 16.646], [8.227, 3.492, 23.515], [1.55, 3.474, 17.039], [1.756, 0.59, 18.982], [10.508, 1.78, 19.324], [2.611, -0.047, 14.276], [6.068, 3.748, 17.169], [7.82, 5.168, 17.659], [9.808, 8.978, 15.934], [6.713, 3.514, 19.415], [7.406, 6.946, 13.538], [8.08, 8.368, 17.181], [3.583, 8.862, 13.281], [9.27, 3.869, 12.205], [1.047, 9.549, 15.247], [6.268, 2.3, 13.893], [1.416, 6.38, 14.516], [10.075, 6.871, 15.68], [10.367, 4.895, 17.642], [0.734, 4.169, 15.377], [5.601, 7.266, 12.453], [0.609, 7.696, 12.931], [8.298, 1.559, 18.445], [7.329, 5.602, 15.332], [5.184, 8.051, 17.392]]}, "run_times": ["melt and quench of 2 cells with the learned potential PET-MAD, 64 runs (166 atoms): 2,964 to 5,564 s each on 4 vCPUs (AMD EPYC).", "r²SCAN relaxation, 128 runs (166 atoms): 110 to 725 s each on 16 vCPUs (AMD EPYC, Intel Xeon).", "HSE06 single point, 4 runs (166 atoms): 494 to 808 s each on 16 vCPUs (AMD EPYC, Intel Xeon)."]}